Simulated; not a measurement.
{"formula": "Ba2MgCu3As4", "space_group": "P-4m2", "property": "relaxed structure and formation energy", "method": {"name": "r²SCAN", "program": "dft", "known_error": "On compounds other than oxides and halides in our tests, it missed measured formation enthalpies by 0.06 eV per atom and volumes by 1.6% on average. Its competing phases and elements may have used any of our builds. Put on one zero, their energies agreed within 0.13 meV per atom in nine of ten, but about one magnetic run in fifty ended in another state."}, "notes": ["A learned potential took the relaxation's first steps, and DFT finished it. No distortion of lower symmetry was looked for, except any that an order of spins or orbitals brings, so the crystal may be unstable against one.", "The hull is built from a list of measured and predicted phases of these elements, in the same method. Most of those were relaxed by a learned potential and then loosely by DFT, which in a few left the potential's cell as it was.", "In our tests the cohesive energies of 22 transition metals missed by 0.4 eV per atom on average, and a compound carries its elements' errors in proportion.", "The states at the Fermi level are averaged over about 0.1 eV.", "A label such as Cu1 counts that element's sites, in the structure's order.", "Our list of phases has no other structure of this formula, so none was compared."], "values": {"formation_energy_eV_per_atom": -0.726, "energy_above_hull_meV_per_atom": 30, "cohesive_energy_eV_per_atom": 3.62, "band_gap_eV": 0.0, "states_at_fermi_level_per_eV_per_atom": 0.15, "unenhanced_sommerfeld_coefficient_mJ_per_K2_per_mol_of_atoms": 0.36, "density_g_per_cm3": 6.25, "volume_Å3_per_atom": 20.96, "magnetic_order": "none", "dimensions_of_bonding": 3, "is_polar": false, "nearest_neighbours_Å": {"Cu–As": 2.52, "Mg–As": 2.67, "Ba–As": 3.37}, "neighbours": {"Ba": "8 As (4 at 3.37 and 4 at 3.40 Å) [1 more As at 4.18 Å]", "Mg": "4 As at 2.67 Å and 4 Cu at 3.16 Å [MgAs₄ tetrahedron, angles 107 to 114°]", "Cu1": "4 As at 2.67 Å and 4 Mg at 3.16 Å [CuAs₄ tetrahedron, angles 107 to 114°]", "Cu2": "5 As (4 at 2.52 and 1 at 2.62 Å) [distorted CuAs₅ square pyramid]", "As1 and As2": "4 Cu at 2.52 Å and 4 Ba at 3.37 Å", "As3": "3 Cu (1 at 2.62 and 2 at 2.67 Å), 2 Mg at 2.67 Å and 4 Ba at 3.40 Å"}, "shortest_distances_of_other_pairs_Å": {"Ba–Cu": 3.44, "Ba–Mg": 3.52, "Cu–Cu": 3.92}, "lowest_mixture_of_other_formulas": [{"formula": "Ba2Cu3As4", "space_group": "Ibam", "share_of_atoms": 0.675, "formation_energy_eV_per_atom": -0.692, "structure_is_by_analogy": true}, {"formula": "BaMg2As2", "space_group": "P-3m1", "share_of_atoms": 0.25, "formation_energy_eV_per_atom": -1.154, "structure_is_from": "the Materials Project"}, {"formula": "Cu", "share_of_atoms": 0.075}], "energy_above_that_mixture_meV_per_atom": 30}, "structure": {"cell": {"a": 4.47, "c": 10.49}, "sites": [["Ba", "2g", 0, 0.5, 0.2591], ["Mg", "1a", 0, 0, 0], ["Cu", "1b", 0.5, 0.5, 0], ["Cu", "2g", 0, 0.5, 0.6106], ["As", "1c", 0.5, 0.5, 0.5], ["As", "1d", 0, 0, 0.5], ["As", "2g", 0, 0.5, 0.8608]], "relaxed_in": "r²SCAN", "before_relaxation": {"source": "a calculated one from the Alexandria database", "space_group": "P-4m2", "cell": {"a": 4.498, "c": 10.606}, "sites": [["Ba", "2g", 0, 0.5, 0.259], ["Mg", "1a", 0, 0, 0], ["Cu", "1b", 0.5, 0.5, 0], ["Cu", "2g", 0, 0.5, 0.6137], ["As", "1c", 0.5, 0.5, 0.5], ["As", "1d", 0, 0, 0.5], ["As", "2g", 0, 0.5, 0.8601]]}}, "notes_on_the_results": {"notes": ["Through its 8 As, Ba shares faces with 4 Ba and 5 Cu, edges with 4 Ba, 2 Mg and 2 Cu, and corners with 4 Ba, 4 Mg and 8 Cu. Through its 4 As, Mg shares edges with 4 Ba and 4 Cu, and corners with 8 Ba, 4 Mg (Mg–As–Mg 114°) and 4 Cu. Through its 4 As, Cu1 shares edges with 4 Ba and 4 Mg, and corners with 8 Ba and 8 Cu (Cu–As–Cu 114 to 123°). Through its 5 As, Cu2 shares faces with 5 Ba, edges with 4 Cu, and corners with 4 Ba, 2 Mg and 6 Cu (Cu–As–Cu 123 to 125°).", "The formation energy is relative to bcc Ba, hcp Mg, fcc Cu and black As (not its usual form).", "No lower state came from starting with parallel spins."]}, "run_times": {"relaxation_and_ground_state": ["The learned potential PET-MAD, first guess at the structure, which DFT may not use (10 atoms): 13 s on 4 vCPUs (AMD EPYC).", "r²SCAN single point, 5 runs (10 atoms): from 14 s (144 k-points, light settings) to 32 s (432 k-points) on 4 vCPUs (AMD EPYC), summing to 1.7 min.", "r²SCAN relaxation (10 atoms, 196 k-points, 5 steps): 13 s on 16 vCPUs (AMD EPYC).", "r²SCAN single point with band energies (10 atoms, 256 k-points, bands at 121 k-points): 17 s on 16 vCPUs (AMD EPYC).", "Together these used 16 vCPU-minutes."]}}